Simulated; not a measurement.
{"formula": "HfMnSi", "space_group": "P-62m", "property": "orbital make-up of the electronic states", "method": {"name": "r²SCAN, with Löwdin's projections of the states", "program": "our DFT code", "known_error": "In our tests on 61 crystals, our DFT code and VASP agreed within 0.05 eV on a centre and 1 point on a share nine times in ten, but another choice of orbitals often changes a share by 10 to 60% of itself, and typically moves a centre by 0.1 eV, or by 0.3 for an early metal's d and 0.7 for a metal's p."}, "notes": ["Our DFT code projects the states on free atoms' orbitals, made orthogonal by Löwdin's method, and our own script averages over energy, so counts and shares are approximate.", "A shell's centre is the mean energy of the middle 80% of its filled states, over all its element's atoms, and its marks are the means around their 10% and 90% points. Its count includes its share of the bonds, so a formally empty shell has one too.", "Energies are from the Fermi level, and states are counted down to −12 eV, or −17 for Hf 5d and Si 3p. A shell may have gaps between its marks, so its centre is a mean and needn't be a level. Weight in a distant band can pull a mark far out, and the centre too.", "Densities of states are of both spins, and are converged to about 5%, except beside narrow peaks and in dips. Those at the Fermi level are averaged over about 0.1 eV, so beside a steep edge they take in its tail.", "The rest of the states lies in shells that aren't named, such as most elements' outer s, or in no orbital, as between the atoms. Most metals' empty p shells aren't projected on, so their neighbours' counts and shares take in part of that weight.", "These states are calculated without spin–orbit coupling, which would split Hf 5d.", "The remaining notes are on the crystal's structure and ground state.", "r²SCAN can give a metal moments that are too large, or that the real one lacks, and can choose the wrong order.", "r²SCAN's large moments on Mn made several metals' volumes over 5% too large in our tests."], "caution": "The crystal's structure or ground state is in some doubt; see the notes after the results.", "structure": {"cell": {"a": 6.609, "c": 3.738}, "sites": [["Hf", "3f", 0.414, 0, 0], ["Mn", "3g", 0.7566, 0, 0.5], ["Si", "1a", 0, 0, 0], ["Si", "2d", "1/3", "2/3", 0.5]], "relaxed_in": "r²SCAN", "starting_structure": "a calculated one from the Open Quantum Materials Database"}, "values": {"filled_shells": {"Hf 5d": {"electrons_per_atom": 3.3, "centre_eV": -2.44, "lower_mark_eV": -6.6, "upper_mark_eV": -0.5}, "Mn 3d": {"electrons_per_atom": 5.7, "centre_eV": -2.53, "lower_mark_eV": -4.3, "upper_mark_eV": -0.8}, "Si 3p": {"electrons_per_atom": 3.2, "centre_eV": -3.41, "lower_mark_eV": -5.5, "upper_mark_eV": -1.2}}, "states_at_the_fermi_level_per_eV_per_atom": 0.35, "mean_states_per_eV_per_atom_in_ranges_from_the_fermi_level": {"−1.5 to 0 eV": 0.71, "−0.3 to 0 eV": 0.41, "0 to 0.3 eV": 0.33, "0 to 1.5 eV": 0.58}, "shares_at_the_fermi_level_percent": {"Hf 5d": 41, "Mn 3d": 36, "Si 3p": 18, "the rest": 5}, "states_at_the_fermi_level_per_eV_per_atom_of_its_element": {"Hf 5d": 0.43, "Mn 3d": 0.37, "Si 3p": 0.19}}, "ground_state": {"method": "r²SCAN", "program": "our DFT code", "energy_above_hull_meV_per_atom": 5, "magnetic_order": "ferromagnetic"}, "notes_on_the_results": {"notes": ["Within 1.5 eV of the Fermi level the density of states, per eV and atom and averaged over about 0.1 eV, is highest (1.20) at +0.90 eV. It stays above half of that from +0.73 to +1.08 eV. Within 1.5 eV of the Fermi level it is lowest (0.28) at +0.40 eV.", "The remaining notes are on the crystal's structure and ground state.", "The crystal lies 5 meV per atom above another structure of this formula, one from the Materials Project in space group Pnma."]}, "run_times": {"this_property": ["Our DFT code, r²SCAN single point with density of states (9 atoms, 360 k-points, 2,592-point k-mesh for the density of states, spin-polarised): 48 s on 16 vCPUs (AMD EPYC)."]}}